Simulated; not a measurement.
{"formula": "La4O4Se3", "space_group": "Amm2", "property": "Seebeck coefficient against doping and temperature", "of": {"carriers": "holes"}, "method": {"name": "Boltzmann equation at a constant relaxation time, on HSE06's bands with spin–orbit coupling, as our own script fitted them to its levels and r²SCAN's", "program": "The DFT code and BoltzTraP2 26.3.1"}, "notes": ["BoltzTraP2 interpolated the bands from 644 k-points that symmetry leaves distinct, and misses further points near the edges by about 2 meV.", "Each mass is that of one parabolic band with as many holes and the same conductivity or Seebeck coefficient.", "While one sign of carrier conducts, the coefficient depends on how the relaxation time changes with energy, and not on its length. The second set of values has scattering in proportion to the density of states, which in doped crystals missed measurements by more, nearly always falling short, and sometimes had the wrong sign.", "The highest power factor is sought among the dopings of 10¹⁷ to 10²¹ per cm³ that give the coefficient the carriers' own sign, and leave the Fermi level within 0.5 eV of the gap.", "Doping only moves the Fermi level in the static crystal's bands, which is crude at 10²¹ per cm³. Phonon drag and polarons are left out, and whether the crystal can be so doped or so heated isn't calculated.", "The remaining notes are on the crystal's structure and ground state.", "The gap in r²SCAN is typically 20 to 30% too narrow, by our tests."], "caution": "Some of these results are doubtful; see the notes after them.", "structure": {"cell": {"a": 8.57, "b": 4.107, "c": 13.242}, "sites": [["La", "2a", 0, 0, 0], ["La", "2b", 0.5, 0, 0.0174], ["La", "4c", 0.2368, 0, 0.6844], ["O", "2a", 0, 0, 0.5864], ["O", "2b", 0.5, 0, 0.6148], ["O", "4c", 0.2439, 0, 0.0892], ["Se", "2a", 0, 0, 0.3105], ["Se", "4c", 0.3549, 0, 0.3568]], "relaxed_in": "r²SCAN", "starting_structure": "a measured one from the Crystallography Open Database"}, "values": {"net_doping_per_cm3": [1e+18, 1e+19, 1e+20, 1e+21], "seebeck_coefficient_microvolt_per_K": {"300 K": [661, 463, 266, 73], "600 K": [712, 513, 314, 111], "900 K": [735, 536, 337, 132]}, "seebeck_coefficient_with_scattering_by_density_of_states_microvolt_per_K": {"300 K": [622, 426, 248, 90], "600 K": [716, 518, 321, 118], "900 K": [739, 541, 342, 134]}, "seebeck_coefficient_by_axis_microvolt_per_K": {"a": {"300 K": [662, 464, 267, 72], "600 K": [711, 513, 314, 108], "900 K": [732, 534, 335, 128]}, "b": {"300 K": [604, 406, 216, 145], "600 K": [782, 585, 394, 234], "900 K": [851, 653, 455, 250]}, "c": {"300 K": [586, 388, 193, 48], "600 K": [674, 476, 282, 131], "900 K": [734, 536, 340, 163]}}, "conductivity_over_relaxation_time_1e18_per_ohm_m_s": {"300 K": [0.069, 0.69, 6.9, 65], "600 K": [0.066, 0.66, 6.6, 64], "900 K": [0.063, 0.63, 6.3, 60]}, "conductivity_over_relaxation_time_by_axis_1e18_per_ohm_m_s": {"a": {"300 K": [0.2, 2.0, 20, 190], "600 K": [0.2, 2.0, 19, 190], "900 K": [0.19, 1.9, 18, 180]}, "b": {"300 K": [0.0025, 0.024, 0.22, 1.4], "600 K": [0.0023, 0.023, 0.23, 3.2], "900 K": [0.0036, 0.036, 0.37, 5.1]}, "c": {"300 K": [0.0016, 0.015, 0.13, 0.53], "600 K": [0.00091, 0.0091, 0.086, 0.66], "900 K": [0.0008, 0.008, 0.079, 0.74]}}, "fermi_level_below_the_valence_band_top_eV": {"300 K": [-0.13, -0.07, 0.0, 0.1], "600 K": [-0.31, -0.19, -0.07, 0.1], "900 K": [-0.51, -0.33, -0.14, 0.08]}, "conductivity_mass_in_electron_masses": {"300 K": [0.41, 0.41, 0.41, 0.43], "600 K": [0.43, 0.43, 0.43, 0.44], "900 K": [0.45, 0.45, 0.45, 0.47]}, "seebeck_mass_in_electron_masses": {"300 K": [3.7, 3.7, 3.6, 2.5], "600 K": [2.7, 2.7, 2.7, 2.0], "900 K": [2.2, 2.2, 2.1, 1.7]}, "highest_power_factor_over_relaxation_time_1e10_W_per_m_K2_s": {"300 K": 61, "600 K": 98, "900 K": 120}, "doping_at_that_power_factor_per_cm3": {"300 K": 3e+20, "600 K": 5e+20, "900 K": 5e+20}, "seebeck_coefficient_at_that_power_factor_microvolt_per_K": {"300 K": 172, "600 K": 180, "900 K": 188}, "gap_of_these_bands_eV": 2.25}, "ground_state": {"method": "r²SCAN", "program": "dft", "energy_above_hull_meV_per_atom": 0, "magnetic_order": "none"}, "notes_on_the_results": {"notes": ["The bands are r²SCAN's, corrected by a fit to HSE06's own levels at 53 k-points. Near the edges the fit misses a point that is left out of it by about 10 meV, on average.", "The bands have a gap of 2.25 eV, against a gap of 1.82 eV in r²SCAN with spin–orbit coupling. HSE06 places f bands only roughly, so these results would be unreliable if the narrow f bands of La lay near a band edge, which this calculation doesn't tell.", "Within 0.3 eV of their top, the valence bands have maxima at a point near k = (0.5, 0.33, 1) (2 valleys) and at the zone-boundary point k = (0.5, 0, 0) (one valley, 0.03 eV lower). Here k is in the reciprocal axes of the conventional cell. Near the valence band's top the fit misses one of HSE06's own levels by 30 meV, so a valley there may be only the fit's, and the holes' masses and coefficients may be well off. Valleys with a barrier of under 15 meV between them count as one.", "The values without an axis are for grains of all orientations side by side. It can conduct under 5% as well along b and along c as it does at best, so the coefficient there is of little use."], "on_the_method": {"known_error": "In our only tests with gaps over 1 eV in r²SCAN, on three oxides and TiCoSb, whose gaps reach 2.2 eV, it fell short of all 14 measured coefficients, typically by a third."}}, "run_times": {"this_property": ["r²SCAN+SOC single point with band energies, 12 runs (11 atoms, 48 k-points): from 17 s (bands at 4 k-points) to 86 s (bands at 126 k-points) on 16 vCPUs (AMD EPYC), summing to 12 min.", "Gaussian-process model of a hybrid's correction to the bands, 4 runs: 3 to 6 s each on 4 vCPUs (Intel Xeon), summing to 16 s.", "HSE06+SOC single point with band energies, 3 runs (11 atoms, 24 k-points, light settings): from 4.1 min (bands at 12 k-points) to 7.1 min (bands at 18 k-points) on 16 vCPUs (AMD EPYC), summing to 16 min.", "BoltzTraP2, band interpolation and Boltzmann transport (11 atoms, 12 bands, 644 irreducible k-points): 15 s on 4 vCPUs (Intel Xeon).", "BoltzTraP2, band interpolation and search for valleys (11 atoms, 12 bands, 644 irreducible k-points): 12 s on 4 vCPUs (Intel Xeon).", "Together these used 7.4 vCPU-hours."]}}